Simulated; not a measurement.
{"formula": "MnPtSn", "space_group": "F-43m", "property": "relaxed structure and ground state", "method": {"name": "r²SCAN+D3", "program": "dft", "in_general": "The crystal is relaxed with density functional theory in a plane-wave PAW code, using r²SCAN+D3, with spin. That is r²SCAN, a meta-GGA functional, with the D3(BJ) correction for dispersion forces. DFT starts from a learned potential's guess (PET-MAD or PET-OMat) where that lies near the starting structure, and from the starting structure too where the guess goes far. A few collinear magnetic orders are tried wherever a moment survives, and the relaxation keeps the starting symmetry unless such an order lowers it. All this is at 0 K, for perfectly ordered crystals, without zero-point energy, spin–orbit coupling or a Hubbard U. D3 adds an attraction between pairs of atoms, whose strength goes by their elements and their numbers of neighbours. It is used with Becke–Johnson damping and without its three-body term. D4 has one, but its pair terms differ too, since they depend on charges and have other fitted numbers. In the binding between layers, chains or molecules, that difference outweighed the triples in about half of 38 crystals that we compared. For some elements the pairs' strength can change abruptly with the number of neighbours, which put steps of up to 75 meV per atom in the energies of their measured crystals as we scaled the cells. Such steps turned up with Cr, Mn, Fe, Co, Ni, Ge, Mo, Tc, Ru, Pd, In, Sn, W, Re, Tl and Pb, though seldom with some of them.", "caveats": ["Grey tin, the reference for Sn, really lies about 0.02 eV per atom below white tin, the metal (Mehl et al., arXiv:2010.07168), and r²SCAN makes that 0.13. So a metal's formation energy can be about 0.1 eV too high for each Sn atom, as our fit to measured intermetallics also finds, with a wide scatter. That changes its energy above competing phases only as far as elemental Sn is one of those competing phases.", "In our tests, without D3, r²SCAN made most magnetic metals' net moments too large, a few by over half. A weak moment can be several times too large, and even a large one may not be real."]}, "notes": ["Grey tin, the reference for Sn, really lies about 0.02 eV per atom below white tin, the metal (Mehl et al., arXiv:2010.07168), and r²SCAN makes that 0.13. So a metal's formation energy can be about 0.1 eV too high for each Sn atom, as our fit to measured intermetallics also finds, with a wide scatter. That changes its energy above competing phases only as far as elemental Sn is one of those competing phases.", "In our tests, without D3, r²SCAN made most magnetic metals' net moments too large, a few by over half. A weak moment can be several times too large, and even a large one may not be real.", "The dispersion term of r²SCAN+D3 can change abruptly with an atom's number of neighbours. As we scaled measured crystals' cells, this put steps of up to 75 meV per atom in the energies of some with Mn, and of up to 6 meV per atom in the energies of some with Sn. We didn't check this crystal or its elements' references for such a step. One could make its cell and energy wrong."], "caution": "Some of these results are doubtful; see the notes after them.", "structure": {"cell": {"a": 6.177}, "sites": [["Mn", "4a", 0, 0, 0], ["Pt", "4c", 0.25, 0.25, 0.25], ["Sn", "4b", 0.5, 0.5, 0.5]], "relaxed_in": "r²SCAN+D3", "starting_structure": "a measured one from the Crystallography Open Database", "before_relaxation": {"space_group": "F-43m", "cell": {"a": 6.263}, "sites": [["Mn", "4a", 0, 0, 0], ["Pt", "4c", 0.25, 0.25, 0.25], ["Sn", "4b", 0.5, 0.5, 0.5]]}}, "values": {"volume_Å3_per_atom": 19.64, "density_g_per_cm3": 10.39, "formation_energy_eV_per_atom": -0.54, "band_gap_eV": 0.0, "magnetic_order": "ferromagnetic", "net_spin_moment_μB_per_formula_unit": 3.92, "largest_atomic_spin_moment_μB": 4.05}, "measured": ["Measured at an unlisted temperature: a = 6.263 Å (Masumoto and Watanabe, Transactions of the Japan Institute of Metals, 1973; COD 1522488). The relaxed volume is 4.1% smaller."], "notes_on_the_results": {"notes": ["Relaxed MnPtSn: space group F-43m, 3 atoms in the primitive cell, 19.64 Å³ per atom, 10.39 g/cm³", "Neighbours: Mn has 4 Pt at 2.67 Å and 6 Sn at 3.09 Å. Pt has 4 Sn at 2.67 Å and 4 Mn at 2.67 Å. Sn has 4 Pt at 2.67 Å and 6 Mn at 3.09 Å.", "Formation energy: −0.540 eV per atom, from antiferromagnetic δ-Mn (space group Im-3m, not its usual form), fcc Pt (space group Fm-3m) and grey Sn (space group Fd-3m).", "D3's coefficients for Mn aren't steady in this crystal. As its lengths go from 85% to 102%, their change moves D3's energy by 28 meV per atom, by the program s-dftd3. In our tests of HSE06+D3, crystals in which it moved by over 8 meV per atom typically came out 2% larger in volume than in r²SCAN+rVV10, and others 3% smaller. So this cell and its energy may be false.", "Magnetism: ferromagnetic, with a net moment of 3.92 μB per formula unit (μ₀M = 0.775 T). The moments within atomic spheres, whose radii are about 0.4 of each atom's shortest bond and so grow with it, are Mn 4.05, Pt 0.04, Sn −0.09 μB.", "This is the lowest state found from five collinear starts. On the structure relaxed from parallel spins, rougher runs with fewer k-points give the states these energies in meV per Mn, by the share of Mn–Mn pairs that are opposed: parallel, 0; 1/4 at 4.37 Å and half at 6.18 Å, +4.8; half at 4.37 Å and all at 6.18 Å, +40; 2/3 at 4.37 Å and none at 6.18 Å, +52. With each relaxed and with the full k-points, the best other state lies 10.4 meV per Mn higher. The best other state turns over less often than the simplest orders do, as with two layers up and two down, or unevenly, as with one spin in four. The lowest of those simplest orders lies at +35 meV per Mn with the full k-points. The list leaves out further states, from +60 up.", "Band gap (r²SCAN+D3): none, so it is a metal. The density of states at the Fermi level, averaged over about 0.1 eV, is 0.56 per eV per atom. Its spin polarisation is 26%, in favour of the minority spin."], "on_the_method": {"caveats": ["D3's coefficients for Mn aren't steady in this crystal. As its lengths go from 85% to 102%, their change moves D3's energy by 28 meV per atom, by the program s-dftd3. In our tests of HSE06+D3, crystals in which it moved by over 8 meV per atom typically came out 2% larger in volume than in r²SCAN+rVV10, and others 3% smaller. So this cell and its energy may be false.", "D3's coefficients change steeply with this crystal's size, which may have given it a false cell, energy, modulus or magnetic order."]}}, "run_times": {"this_calculation": ["r²SCAN+D3 single point, 7 runs (spin-polarised): from 7 s (3 atoms, 6×6×6 k-mesh) to 24 s (6 atoms, 864 k-points) on 4 vCPUs (Intel Xeon), summing to 1.9 min.", "r²SCAN+D3 single point (12 atoms, 1,024 k-points, spin-polarised): 19 s on 16 vCPUs (AMD EPYC).", "r²SCAN+D3 relaxation (3 atoms, 9×9×9 k-mesh, spin-polarised, 4 steps): 18 s on 4 vCPUs (Intel Xeon).", "r²SCAN+D3 relaxation, 4 runs (spin-polarised): from 7 s (6 atoms, 392 k-points, 6 steps) to 17 s (3 atoms, 15×15×15 k-mesh, 4 steps) on 16 vCPUs (AMD EPYC), summing to 49 s.", "r²SCAN+D3 single point with band energies (3 atoms, 16×16×16 k-mesh, bands at 132 k-points, spin-polarised): 25 s on 4 vCPUs (Intel Xeon).", "s-dftd3, D3 dispersion energies at several volumes (3 atoms): 2 s on 4 vCPUs (AMD EPYC).", "Together these used 29 vCPU-minutes."]}}